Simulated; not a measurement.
{"formula": "V2ZnC", "space_group": "R3m", "property": "electric field gradients and quadrupole couplings", "method": {"name": "r²SCAN", "program": "dft", "known_error": "In our tests on 74 crystals, 83 quadrupole couplings of various elements lay typically 10% from the measured ones, and within 25% four times in five, though small ones can be far off."}, "notes": ["The gradients are for atoms at rest. Vzz is the tensor's principal value of largest size. A coupling is the size of eQVzz/h, for the isotope's tabulated quadrupole moment Q (Stone, IAEA, INDC(NDS)-0833, 2021). A site's number counts its element's sites in the structure's order."], "caution": "Some of these results are doubtful; see the notes after them.", "values": {"sites": {"V1": {"Vzz_1e21_V_per_m2": 2.04, "asymmetry": 0.0, "Vzz_axis": "along c", "isotope": "51V", "quadrupole_coupling_size_MHz": 2.56, "highest_NQR_line_MHz": 0.55}, "V2": {"Vzz_1e21_V_per_m2": 1.6, "asymmetry": 0.0, "Vzz_axis": "along c", "isotope": "51V", "quadrupole_coupling_size_MHz": 2.01, "highest_NQR_line_MHz": 0.431}, "Zn": {"Vzz_1e21_V_per_m2": -6.61, "asymmetry": 0.0, "isotope": "67Zn", "quadrupole_coupling_size_MHz": 19.5, "highest_NQR_line_MHz": 5.85}, "C": {"Vzz_1e21_V_per_m2": 0.32, "asymmetry": 0.0}}}, "structure": {"cell": {"a": 2.883, "c": 19.681}, "sites": [["V", "3a", 0, 0, 0], ["V", "3a", 0, 0, 0.2211], ["Zn", "3a", 0, 0, 0.4433], ["C", "3a", 0, 0, 0.6108]], "relaxed_in": "r²SCAN", "starting_structure": "a calculated one from the Alexandria database"}, "ground_state": {"method": "r²SCAN", "program": "dft", "energy_above_hull_meV_per_atom": 29, "magnetic_order": "none"}, "notes_on_the_results": {"notes": ["By Löwdin's projections, V1's d orbitals hold 3.97 electrons, and dxy + dx²−y² − (dxz + dyz)/2 − dz² is −0.03, with z along the axis of Vzz; V2's d orbitals hold 3.98 electrons, and dxy + dx²−y² − (dxz + dyz)/2 − dz² is −0.05, with z along the axis of Vzz. These counts move charge from anions to cations, so they compare only between sites with like neighbours, and to about 0.03 electron. A positive imbalance makes Vzz more positive, but uneven p orbitals, which aren't counted, often outweigh it.", "At Zn and C, a coarser mesh of k-points may change the gradient by up to a quarter, or by 0.04 × 10²¹ V/m² where it is small.", "The remaining notes are on the crystal's structure and ground state.", "Another structure of this formula, one from OQMD in space group P6_3/mmc, lies 23 meV per atom below the crystal."]}, "run_times": {"this_property": ["r²SCAN single point with electric field gradients, 2 runs (4 atoms): 18 s (10,584 k-points) and 29 s (25,600 k-points) on 16 vCPUs (AMD EPYC).", "r²SCAN single point (4 atoms, 5,488 k-points): 32 s on 4 vCPUs (AMD EPYC).", "Together these used 15 vCPU-minutes."]}}